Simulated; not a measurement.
{"formula": "Rb2AlHF4", "space_group": "P4/mmm", "property": "spin–orbit splittings at the band edges", "method": {"name": "r²SCAN with spin–orbit coupling", "program": "dft", "known_error": "In our tests on 11 semiconductors with no atom heavier than tellurium, r²SCAN's split-off energies were typically 5% under the measured ones (in Carrier and Wei, arXiv:cond-mat/0403409), while its gaps are usually too narrow, and its spin splittings have had only one test against measurement (Sakano et al., arXiv:1205.3005)."}, "notes": ["The bands, and so the gap, were made self-consistent with spin–orbit coupling, with no atom moved.", "The crystal has an inversion, which with time reversal keeps every level twofold, so no band's spins are split.", "The remaining notes are on the crystal's structure and ground state.", "The gap of a halide in r²SCAN is typically 25 to 35% too narrow, by our tests."], "structure": {"cell": {"a": 6.259, "c": 3.618}, "sites": [["Rb", "2e", 0, 0.5, 0.5], ["Al", "1a", 0, 0, 0], ["H", "1b", 0, 0, 0.5], ["F", "4j", 0.2029, 0.2029, 0]], "relaxed_in": "r²SCAN", "starting_structure": "a calculated one, made by putting other elements into a structure from the Materials Project or the Crystallography Open Database and relaxing it with the learned potential PET-OMat"}, "values": {"r²SCAN_gap_without_the_coupling_eV": 5.83, "r²SCAN_gap_with_the_coupling_eV": 5.83, "valence_top_at": "A", "conduction_bottom_at": "Γ", "valence_spin_splitting_meV": 0, "valence_spin_splitting_coefficient_α_eV_Å": 0, "conduction_spin_splitting_meV": 0, "conduction_spin_splitting_coefficient_α_eV_Å": 0}, "ground_state": {"method": "r²SCAN", "program": "dft", "energy_above_hull_meV_per_atom": 21, "magnetic_order": "none"}, "notes_on_the_results": {"notes": ["Without the coupling, neither edge is a threefold level that lies clear of the other bands, so no split-off energy is given."]}, "run_times": {"this_property": ["r²SCAN+SOC single point with band energies (8 atoms, 72 k-points, with a search for the band edges over many further k-points): 7 s on 16 vCPUs (Intel Xeon)."]}}